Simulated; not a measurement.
{"material": "amorphous SiO₂/largely crystalline HfO₂ with an oxide layer of 50% Mo and 50% Y", "family": "dipole layers between amorphous silica and largely crystalline hafnia", "design": {"dopant": "Y", "codopant": "Mo", "share": 50}, "added_cations_1e14_per_cm2": {"Mo": 3.63, "Y": 3.63}, "method": "Learned potentials made this structure. NEP89 quenched the two films, and PET-MAD relaxed them, and then, with every mass set to 25 u, melted the middle of the stack at 5000 K, held it at 3200 K for 4.5 ps, cooled it to 1400 K in 9 ps and then to 100 K, and relaxed it. r²SCAN at 500 eV (PAW, Γ point, dipole correction) then relaxed it for up to 12 steps, towards 0.12 eV/Å. Atoms tagged 0 stayed where the potentials put them, and those tagged 2 moved as one body. The undoped stacks' and crystalline oxides' values were calculated beforehand in the DFT code, with the same PAW files. A threshold shift is the vacuum step of a blank, which is the same stack with a layer of HfO₂, less this stack's.", "check_against_measurements": "This method missed its check: for six elements, differences between mean shifts were 0.32 V off, where 0.25 was allowed and predicting no change gives 0.44. That supports a large change's direction, and not its size. The other quantities are unchecked. No measured shift was compared for Mo. Measured with Y alone, in other stacks: −0.14 V for 0.1 nm of its oxide, and −0.22 V for 0.7 nm (Zheng et al., IEEE Transactions on Electron Devices, 2022).", "limits": "There is no silicon channel, gate metal or fixed charge, and the layer was put at the interface by hand. The potentials have no explicit long-range electrostatics. PET-MAD's energies favour large dipoles more than r²SCAN's do, so it probably exaggerates differences between layers. The slab's free faces can set its gap. The melt's height is fixed by an assumed volume for each oxide, which the added thickness mostly repeats.", "note": "This is one small glass. Its step scatters from glass to glass by 0.6 to 1.2 V, depending on the layer, so only the mean of many is a prediction. A state's shares are as the DFT code divides it among the atoms, and another division would give other shares.", "zero_of_the_shifts": "The blank only adds HfO₂ to HfO₂, which should shift nothing, yet its vacuum step lies 0.26 ± 0.05 V from that of the stack with no layer, for an unknown cause. So the zero of these shifts is unsure by about that much, and those from the blank were mostly more negative than the measured ones. This layer's mean shift is negative from the blank and positive from the stack with no layer, so the calculation doesn't show which way it moves a threshold.", "threshold_shift_of_all_cells_V": {"mean": -0.226, "standard_error": 0.074, "cells": 128, "mean_from_the_stack_with_no_layer": 0.039}, "r2SCAN": {"vacuum_step_hafnia_less_silica_eV": -1.003, "slab_gap_eV": 2.83, "highest_filled_state_shares": {"O": 0.95, "Si": 0.0, "Hf": 0.05, "Y": 0.0, "Mo": 0.0}, "lowest_empty_state_shares": {"O": 0.37, "Si": 0.0, "Hf": 0.03, "Y": 0.03, "Mo": 0.57}, "threshold_shift_V": -0.615, "largest_force_left_eV_per_angstrom": 0.515, "dopants": {"Mo": {"effective_coordination_number": 4.1, "oxygen_bond_angstrom": 1.798, "share_of_its_oxygens_on_Si": 0.11, "share_of_its_oxygens_on_Hf": 0.5}, "Y": {"effective_coordination_number": 6.09, "oxygen_bond_angstrom": 2.28, "share_of_its_oxygens_on_Si": 0.27, "share_of_its_oxygens_on_Hf": 0.58}}, "Si_O_Si_bridges": 43, "oxygens_on_one_Si": 9, "O_O_bonds": 0}, "structure_from_the_learned_potentials": {"cell_angstrom": [10.5, 10.5, 30.0], "elements": "O O O O O O Si Si O Si Si O Si Si O O O Si O O O O O Si O Si O O O O O O Si O O Si Si Si O Si O O O O Si O O O Si O O Si Si Si O Si O O O Si O Si O O O Si O O O Si O O O Hf O Hf O O Hf O O O O O Hf Hf O O O O O O Hf O Hf O O O O Hf O O O O O O Hf Hf Hf Hf O O Hf O O O Hf Hf O O O Hf O O O Hf Hf Hf O Hf O O O Hf Hf O O Hf O O O O O Hf O O O O O Y O Mo Mo O O Y Y O O O Mo O Mo O O O O O Y O", "tags": "01001011010111000000111110000110010111011001010100001110001000111111111121122112221212221211211211112221111212112222212221212222212112111211211111111111111111111111111111", "positions_angstrom": [[6.141, 8.973, 7.469], [9.055, 0.504, 11.325], [9.391, 1.949, 9.228], [10.166, 5.298, 6.422], [1.1, 7.789, 10.042], [6.963, 2.756, 8.581], [8.351, 3.211, 9.357], [0.922, 0.374, 14.093], [1.742, 6.793, 5.65], [3.553, 6.628, 12.148], [8.683, 5.002, 7.029], [8.023, 8.499, 11.603], [9.095, 3.437, 12.312], [3.176, 9.626, 12.985], [5.403, 3.307, 6.623], [3.148, 7.397, 7.827], [1.824, 9.548, 8.152], [3.17, 6.574, 6.423], [3.683, 3.306, 8.601], [4.172, 9.455, 9.218], [6.12, 7.951, 13.214], [8.572, 2.182, 13.215], [9.852, 6.162, 11.345], [3.96, 2.876, 10.15], [4.158, 6.322, 10.702], [0.199, 6.823, 6.173], [8.494, 9.266, 6.745], [4.538, 7.1, 5.694], [6.724, 8.22, 5.173], [4.614, 1.41, 10.052], [3.25, 0.029, 11.645], [7.877, 6.436, 6.807], [0.592, 8.653, 8.739], [2.643, 2.946, 11.134], [10.077, 9.801, 9.222], [9.039, 0.417, 9.712], [0.756, 6.718, 11.15], [6.774, 9.169, 12.297], [7.638, 0.006, 8.983], [5.494, 6.849, 14.284], [1.844, 8.881, 18.823], [3.407, 5.007, 6.674], [8.854, 4.558, 8.602], [1.963, 6.19, 12.018], [5.357, 8.448, 6.112], [6.688, 5.768, 14.419], [4.016, 9.436, 6.454], [4.312, 6.028, 13.444], [8.147, 7.855, 5.963], [7.968, 3.675, 6.343], [6.979, 1.038, 6.635], [7.304, 10.127, 7.456], [4.426, 10.387, 10.518], [5.404, 5.403, 10.151], [4.191, 10.1, 14.197], [4.506, 4.257, 7.59], [0.11, 7.644, 7.575], [5.345, 5.358, 8.503], [9.832, 0.066, 13.916], [3.329, 9.028, 7.902], [9.567, 7.525, 5.195], [6.842, 2.643, 6.971], [8.219, 3.503, 10.948], [0.566, 6.476, 14.852], [3.526, 8.188, 12.421], [8.683, 0.594, 12.898], [5.052, 3.908, 10.731], [4.782, 0.941, 19.455], [6.757, 5.925, 10.733], [1.629, 2.976, 12.394], [8.741, 7.753, 14.387], [1.663, 9.537, 13.533], [10.286, 3.52, 24.825], [4.874, 9.51, 20.107], [5.02, 9.041, 18.178], [10.284, 10.21, 23.3], [5.035, 9.092, 23.012], [3.01, 9.06, 16.474], [4.902, 6.146, 20.52], [5.034, 6.37, 22.813], [5.035, 3.84, 23.003], [6.782, 3.521, 24.822], [7.439, 2.531, 20.736], [8.534, 9.095, 23.007], [8.482, 0.637, 20.404], [6.784, 4.959, 23.293], [10.287, 6.326, 24.765], [10.282, 1.077, 24.776], [10.368, 4.6, 21.191], [1.533, 9.09, 23.008], [5.426, 3.401, 19.215], [3.667, 7.823, 20.584], [1.534, 7.618, 24.396], [6.541, 0.109, 21.129], [8.476, 4.367, 20.685], [8.535, 3.845, 23.011], [8.697, 3.896, 18.752], [10.113, 1.925, 20.011], [10.305, 8.651, 16.637], [7.867, 4.277, 15.304], [5.042, 1.119, 22.816], [8.534, 6.372, 22.81], [3.281, 8.766, 24.827], [8.252, 9.278, 19.374], [8.53, 6.359, 19.71], [4.992, 7.587, 15.612], [7.045, 2.983, 18.046], [1.534, 2.371, 24.401], [1.327, 10.061, 17.296], [5.034, 7.619, 24.399], [1.936, 1.051, 18.608], [0.923, 6.771, 20.079], [10.286, 4.957, 23.293], [3.285, 6.324, 24.769], [1.539, 6.367, 22.811], [10.283, 8.767, 24.824], [3.284, 10.204, 23.298], [1.551, 1.262, 20.615], [6.784, 6.327, 24.768], [6.785, 8.768, 24.825], [8.535, 1.125, 22.816], [5.374, 2.112, 20.874], [1.536, 3.838, 23.007], [8.912, 5.64, 16.3], [3.286, 3.518, 24.824], [3.285, 4.956, 23.294], [8.534, 7.622, 24.395], [5.036, 2.373, 24.398], [3.287, 1.076, 24.768], [1.74, 5.03, 20.153], [1.53, 1.118, 22.818], [5.924, 6.418, 18.659], [6.246, 7.968, 20.534], [6.785, 10.21, 23.3], [10.219, 2.644, 17.924], [0.075, 10.089, 21.091], [6.64, 5.083, 21.193], [8.535, 2.372, 24.402], [3.111, 2.514, 20.659], [3.394, 5.039, 21.304], [6.789, 1.078, 24.776], [3.005, 10.219, 21.116], [0.589, 3.737, 16.178], [1.652, 8.449, 20.686], [7.653, 1.132, 18.54], [7.278, 10.401, 13.254], [10.102, 0.66, 17.57], [1.338, 3.677, 18.715], [0.158, 3.429, 11.892], [7.934, 6.5, 12.36], [2.125, 3.997, 13.596], [2.093, 4.299, 15.445], [7.418, 7.521, 19.063], [4.32, 0.956, 16.741], [3.406, 5.591, 18.964], [8.313, 9.989, 17.167], [3.866, 7.173, 17.512], [6.299, 3.777, 16.41], [8.652, 2.786, 16.512], [3.23, 3.201, 16.134], [9.732, 7.159, 15.66], [8.752, 4.585, 13.397], [4.651, 9.924, 16.034], [6.419, 9.974, 15.974], [5.693, 9.783, 11.284], [1.379, 0.661, 15.58], [2.682, 5.81, 16.09], [7.816, 7.804, 17.336], [3.494, 2.633, 18.339], [1.412, 1.558, 13.108]]}, "structure_after_r2SCAN": {"cell_angstrom": [10.5, 10.5, 30.0], "elements": "O O O O O O Si Si O Si Si O Si Si O O O Si O O O O O Si O Si O O O O O O Si O O Si Si Si O Si O O O O Si O O O Si O O Si Si Si O Si O O O Si O Si O O O Si O O O Si O O O Hf O Hf O O Hf O O O O O Hf Hf O O O O O O Hf O Hf O O O O Hf O O O O O O Hf Hf Hf Hf O O Hf O O O Hf Hf O O O Hf O O O Hf Hf Hf O Hf O O O Hf Hf O O Hf O O O O O Hf O O O O O Y O Mo Mo O O Y Y O O O Mo O Mo O O O O O Y O", "tags": "01001011010111000000111110000110010111011001010100001110001000111111111121122112221212221211211211112221111212112222212221212222212112111211211111111111111111111111111111", "positions_angstrom": [[6.141, 8.973, 7.469], [8.943, 0.544, 11.308], [9.391, 1.949, 9.228], [10.166, 5.298, 6.422], [1.099, 7.795, 10.035], [6.963, 2.756, 8.581], [8.348, 3.205, 9.333], [0.844, 0.19, 13.886], [1.742, 6.793, 5.65], [3.464, 6.495, 12.03], [8.683, 5.002, 7.029], [8.084, 8.493, 11.721], [9.107, 3.387, 12.207], [3.091, 9.448, 12.902], [5.403, 3.307, 6.623], [3.148, 7.397, 7.827], [1.824, 9.548, 8.152], [3.17, 6.574, 6.423], [3.683, 3.306, 8.601], [4.172, 9.455, 9.218], [6.072, 7.832, 13.185], [8.462, 2.206, 13.201], [9.794, 6.094, 11.122], [4.009, 2.809, 10.114], [4.034, 6.191, 10.575], [0.199, 6.823, 6.173], [8.494, 9.266, 6.745], [4.538, 7.1, 5.694], [6.724, 8.22, 5.173], [4.704, 1.361, 10.049], [3.335, -0.029, 11.673], [7.877, 6.436, 6.807], [0.592, 8.653, 8.739], [2.633, 2.78, 10.994], [10.077, 9.801, 9.222], [9.032, 0.418, 9.703], [0.704, 6.651, 11.044], [6.75, 9.081, 12.333], [7.638, 0.006, 8.983], [5.469, 6.602, 14.135], [1.338, 9.233, 19.02], [3.407, 5.007, 6.674], [8.854, 4.558, 8.602], [1.875, 6.072, 11.913], [5.357, 8.448, 6.112], [6.672, 5.517, 14.158], [4.016, 9.436, 6.454], [4.25, 5.86, 13.281], [8.147, 7.855, 5.963], [7.968, 3.675, 6.343], [6.979, 1.038, 6.635], [7.304, 10.127, 7.456], [4.485, 10.34, 10.527], [5.371, 5.365, 10.142], [3.952, 9.771, 14.25], [4.506, 4.257, 7.59], [0.11, 7.644, 7.575], [5.345, 5.358, 8.503], [9.733, 0.017, 13.821], [3.329, 9.028, 7.902], [9.567, 7.525, 5.195], [6.842, 2.643, 6.971], [8.154, 3.491, 10.912], [0.42, 6.358, 14.384], [3.487, 8.059, 12.259], [8.557, 0.584, 12.875], [5.074, 3.854, 10.72], [4.392, 0.587, 19.389], [6.674, 5.968, 10.751], [1.605, 2.808, 12.224], [8.553, 7.64, 14.463], [1.5, 9.365, 13.206], [10.05, 3.158, 24.552], [4.698, 9.139, 19.89], [4.977, 8.742, 17.941], [10.049, 9.848, 23.027], [4.799, 8.73, 22.739], [2.859, 8.667, 16.563], [4.716, 5.714, 20.244], [4.798, 6.008, 22.54], [4.8, 3.478, 22.73], [6.547, 3.159, 24.549], [7.354, 2.077, 20.516], [8.299, 8.733, 22.734], [8.351, 0.206, 20.16], [6.549, 4.597, 23.02], [10.051, 5.964, 24.492], [10.047, 0.715, 24.504], [10.139, 4.264, 20.89], [1.298, 8.728, 22.735], [5.375, 2.895, 18.921], [3.453, 7.429, 20.003], [1.298, 7.256, 24.124], [6.344, -0.266, 20.849], [8.258, 3.96, 20.358], [8.3, 3.483, 22.738], [8.476, 3.418, 18.458], [9.946, 1.467, 19.595], [10.307, 8.149, 16.621], [7.837, 3.905, 14.988], [4.807, 0.757, 22.543], [8.299, 6.011, 22.537], [3.046, 8.404, 24.554], [8.088, 8.828, 19.165], [8.348, 5.929, 19.485], [4.9, 7.185, 15.508], [6.9, 2.493, 17.619], [1.299, 2.009, 24.128], [1.156, 9.76, 17.048], [4.798, 7.257, 24.126], [1.586, 1.028, 18.054], [0.966, 6.42, 19.59], [10.051, 4.595, 23.02], [3.05, 5.962, 24.496], [1.303, 6.006, 22.538], [10.047, 8.406, 24.551], [3.049, 9.842, 23.026], [1.299, 0.675, 20.116], [6.548, 5.965, 24.495], [6.549, 8.406, 24.552], [8.3, 0.763, 22.543], [5.365, 1.714, 20.627], [1.301, 3.476, 22.734], [8.937, 5.24, 16.027], [3.05, 3.156, 24.551], [3.05, 4.594, 23.021], [8.298, 7.261, 24.122], [4.8, 2.011, 24.125], [3.052, 0.714, 24.495], [1.477, 4.529, 19.889], [1.295, 0.756, 22.546], [5.73, 6.04, 18.416], [6.039, 7.552, 20.315], [6.549, 9.849, 23.028], [10.122, 2.25, 17.565], [-0.332, 9.774, 20.935], [6.388, 4.607, 20.905], [8.299, 2.01, 24.129], [2.453, 2.311, 20.214], [3.144, 4.746, 21.035], [6.553, 0.716, 24.503], [2.855, 9.737, 20.942], [0.462, 3.216, 15.656], [1.504, 8.004, 20.524], [7.451, 0.656, 18.25], [7.162, 10.386, 13.258], [9.877, 0.248, 17.107], [1.012, 3.578, 18.22], [0.131, 3.239, 11.712], [7.961, 6.441, 12.315], [2.153, 3.86, 13.358], [1.984, 3.993, 15.208], [7.248, 7.12, 18.853], [4.24, 0.651, 16.711], [3.375, 4.894, 18.656], [8.158, 9.506, 16.924], [3.766, 6.661, 17.309], [6.222, 3.463, 16.039], [8.524, 2.389, 16.184], [3.212, 2.993, 15.884], [9.69, 6.816, 15.473], [8.913, 4.577, 13.256], [4.527, 9.585, 16.072], [6.254, 9.648, 15.802], [5.744, 9.661, 11.23], [1.389, 0.312, 15.364], [2.276, 5.548, 15.981], [7.648, 7.339, 17.134], [3.288, 2.523, 18.131], [1.358, 1.422, 12.982]]}, "run_times": ["melt and quench of 2 cells with the learned potential PET-MAD, 64 runs (170 atoms): 2,051 to 5,493 s each on 4 vCPUs (AMD EPYC, Intel Xeon).", "r²SCAN relaxation, 128 runs (170 atoms): 131 to 1,350 s each on 16 vCPUs (AMD EPYC, Intel Xeon).", "HSE06 single point, 4 runs (170 atoms): 487 to 845 s each on 16 vCPUs (AMD EPYC, Intel Xeon)."]}